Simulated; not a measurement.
{"formula": "C12H16F6N2O4V2", "space_group": "P-1", "property": "magnetic ground state among collinear orders", "method": {"name": "r²SCAN+rVV10", "program": "dft", "known_error": "On insulators without a U in our tests, it told rightly whether a magnet has a net moment or is an antiferromagnet in 124 of 135, missed measured ordered moments by 0.4 μB on average, and gave an order to 9 of 22 that really have none. Its competing phases and elements may have used one too. Put on one zero, their energies agreed within 0.13 meV per atom in nine of ten, but about one magnetic run in fifty ended in another state."}, "notes": ["The moments are spins alone, and a site's is that within a sphere whose radius is about 0.4 of its atom's shortest bond.", "A label such as O2 counts that element's sites, in the structure's order.", "Without a U, the gap in r²SCAN+rVV10 of a compound with moments on an open d shell can be several times too narrow."], "caution": "Some of these results are doubtful; see the notes after them.", "values": {"magnetic_order": "antiferromagnetic", "kind_of_order_is_decided_in_this_method": true, "net_moment_μB_per_formula_unit": 0.0, "site_moments_μB": {"V": [0.72, -0.72], "O2": [0.12, -0.12]}, "list_of_orders": [{"order": "the ground state's order (spins opposed in all of the V–V pairs at 3.86 Å, none at 5.26 Å, all at 6.72 Å and none at 7.54 Å)", "energy_meV_per_magnetic_atom": -10.4}, {"order": "spins opposed in all of the V–V pairs at 3.86 Å, none at 5.26 Å, none at 6.72 Å and none at 7.54 Å", "energy_meV_per_magnetic_atom": -10.4}, {"order": "spins opposed in all of the V–V pairs at 3.86 Å, all at 5.26 Å, none at 6.72 Å and all at 7.54 Å", "energy_meV_per_magnetic_atom": -10.4}, {"order": "spins opposed in all of the V–V pairs at 3.86 Å, none at 5.26 Å, all at 6.72 Å and all at 7.54 Å", "energy_meV_per_magnetic_atom": -10.4}, {"order": "parallel spins", "energy_meV_per_magnetic_atom": 0}]}, "structure": {"cell": {"a": 3.851, "b": 10.266, "c": 11, "alpha": 63.05, "beta": 82.94, "gamma": 87.03}, "sites": [["N", "2i", 0.1423, 0.2559, 0.0795], ["H", "2i", 0.082, 0.4257, 0.133], ["H", "2i", 0.0728, 0.3906, 0.4686], ["H", "2i", 0.1989, 0.0814, 0.0338], ["H", "2i", 0.1747, 0.0828, 0.7523], ["H", "2i", 0.3089, 0.3213, -0.0077], ["H", "2i", 0.307, 0.7192, 0.6541], ["H", "2i", 0.4691, 0.3908, 0.4753], ["H", "2i", 0.4637, 0.8821, 0.4518], ["V", "2i", 0.3303, 0.6598, 0.2502], ["C", "2i", 0.0092, 0.3138, 0.1631], ["C", "2i", 0.0773, 0.1176, 0.107], ["C", "2i", 0.1269, 0.971, 0.7742], ["C", "2i", 0.1961, 0.7698, 0.7173], ["C", "2i", 0.2623, 0.9167, 0.6819], ["C", "2i", 0.4593, 0.0147, 0.5538], ["O", "2i", 0.2935, 0.4271, 0.4098], ["O", "2i", 0.3482, 0.8264, 0.1363], ["F", "2i", 0.175, 0.3769, 0.723], ["F", "2i", 0.2613, 0.6944, 0.4117], ["F", "2i", 0.409, 0.5737, 0.127]], "relaxed_in": "r²SCAN+rVV10", "starting_structure": "a measured one from the Crystallography Open Database"}, "ground_state": {"method": "r²SCAN+rVV10", "program": "dft", "energy_above_hull_meV_per_atom": 151}, "notes_on_the_results": {"notes": ["By their coarse meshes of k-points, the list's energies can be several meV off.", "Spins are opposed in all of the V–V pairs at 3.85 Å and in none at 5.26 Å. The spins form alternating (110) layers, 3.5 Å apart. The pairs that F bridges at over 140° are V–F–V at 3.85 Å (159°), all opposed.", "This is the lowest state found from 17 collinear starts. The list's distances and energies, per V, are from rougher runs with fewer k-points, on the structure relaxed from parallel spins. With the two compared states relaxed and with the full k-points, this state lies 10.6 meV per V below parallel spins. The list leaves out further states, from −10.4 up."]}}